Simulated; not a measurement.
{"formula": "La2Pd4ZnSn3", "space_group": "P-4m2", "property": "optical response and colour of a metal", "method": {"name": "r²SCAN", "program": "dft", "known_error": "In our tests on 21 metals, its reflectance near 633 nm missed the measured one by 4 percentage points in the median, but by 19 to 28 in copper, TiN and AuAl₂, and in an earlier test by 38 in VN."}, "notes": ["The spectrum is that of independent particles, without local fields or spin–orbit coupling. The free electrons' damping isn't calculated, but taken as 0.1 eV. The transitions between bands are smeared by 0.1 eV, and their lifetimes, which would smooth peaks and dips, are left out.", "A reflectance is a flat surface's at normal incidence, and the colour is that of its mirror reflection in daylight. They and ε are means over polarisations. The film is free-standing and has that mean ε, and the sunlight is AM1.5G. The sphere is far smaller than the wavelength, and a value for a range is a mean over photon energy. The dip is the lowest clear local minimum from 390 to 750 nm, and its place is only rough.", "r²SCAN misplaces the f levels of La, so the transitions from or to them are unreliable.", "The lowest plasmon is taken as the first energy at which ε₁ rises through zero with an ε₂ under 2, or under 5 if that zero is sharp. The strongest peak of energy loss can lie far higher. Over 8 eV ε₁ often grazes zero, so the plasmon can be many eV wide, and another zero could have counted. Its energy hasn't been tested against measurement."], "structure": {"cell": {"a": 4.612, "c": 10.358}, "sites": [["La", "2g", 0, 0.5, 0.2475], ["Pd", "1a", 0, 0, 0], ["Pd", "1b", 0.5, 0.5, 0], ["Pd", "2g", 0, 0.5, 0.6184], ["Zn", "1c", 0.5, 0.5, 0.5], ["Sn", "1d", 0, 0, 0.5], ["Sn", "2g", 0, 0.5, 0.8701]], "relaxed_in": "r²SCAN", "starting_structure": "a calculated one from the Alexandria database"}, "values": {"unscreened_plasma_energy_of_free_electrons_eV": 3.95, "least_unscreened_plasma_energy_over_polarisations_eV": 3.39, "polarisation_of_plasmon_and_onset": "across c", "lowest_plasmon_eV": 11.45, "interband_onset_eV": null, "reflectance_percent": {"450 nm": 33, "550 nm": 52, "633 nm": 53, "650 nm": 54}, "permittivity_at_633_nm": {"ε1": -3.3, "ε2": 13}, "dip_in_reflectance": {"wavelength_nm": 440, "reflectance_percent": 32}, "interband_ε2": {"0.5 eV": 92, "0.75 eV": 36, "1 eV": 22, "1.25 eV": 18, "1.5 eV": 14, "2 eV": 13, "3 eV": 8.2, "5 eV": 6.2}, "plasmonic_quality_−ε1/ε2_at_633_nm": 0.25, "colour_CIELAB": {"L*": 77, "a*": -5, "b*": 17, "C*": 18}, "sunlight_absorbed_by_an_opaque_piece_percent": 41, "daylight_through_a_10_nm_film_percent": 37, "width_of_hyperbolic_range_eV": 0.0, "absorption_of_a_small_sphere_in_water_um2_per_um3": {"400 to 700 nm": 25, "700 to 1350 nm": 7.5}, "mean_interband_ε2_from_800_to_2500_nm": 29}, "ground_state": {"method": "r²SCAN", "program": "dft", "energy_above_hull_meV_per_atom": 21, "magnetic_order": "none"}, "notes_on_the_results": {"notes": ["The free electrons' plasma energy is 3.95 eV (4.2 across c and 3.4 along c). The plasmon is given for light polarised across c, where the crystal conducts best. That polarisation's ε₁ first rises through zero at 2.72 eV, but with an ε₂ of 6.9 that is too damped to count as a plasmon. The lowest zero that is sharp, or has little loss, is the plasmon at 11.45 eV.", "Up to 8 eV, the mean ε₂ of the transitions between bands has a local peak of 9.7 at 3.8 eV. For light polarised across c, the ε₂ of the transitions between bands is already over 1 at 0.3 eV, the lowest energy that is looked at, so no onset is given. A clear window, in which it stays under 1 just above the plasmon, is looked for only where the plasmon lies under 5 eV.", "At 633 nm, depending on the polarisation, it reflects 54% across c and 52% along c, a contrast of 2 points.", "Between 0.5 and 5 eV, a small sphere of it in water absorbs with its most prominent peak at 2.64 eV, where its cross-section for each volume is 35 μm² per μm³ and ε is −1.2 + 7.1i for the polarisation that absorbs most. By 5 eV that cross-section has risen further, to 70. The sphere's plasmon needs ε₁ near −3.5 and a small ε₂.", "From 4.06 eV to 4.52 eV, ε₁ is negative for one polarisation and positive for another, and that is the widest of several such stretches. But to count as hyperbolic it has to be larger in size than ε₂ in both, and no such range is 0.05 eV wide. Within that stretch it comes nearest at 4.40 eV, where ε is −1.3 + 8.2i across c and 0.70 + 8.0i along c."]}, "run_times": {"this_property": ["r²SCAN single point with independent-particle optics (10 atoms, 294 k-points, 147-point k-mesh for the optics, 184 bands, k·p interpolation between the k-points): 2.6 min on 4 vCPUs (AMD EPYC)."]}}